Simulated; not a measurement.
{"formula": "CsDyZnTe3", "space_group": "Cmcm", "property": "relaxed structure and ground state", "method": {"name": "PBE", "program": "VASP 6.6.1", "in_general": "The crystal is relaxed with density functional theory in VASP, a plane-wave PAW code, using PBE, a GGA functional, with spin. DFT starts from a learned potential's guess (PET-MAD or PET-OMat) where that lies near the starting structure, and from the starting structure too where the guess goes far. A few collinear magnetic orders are tried wherever a moment survives, and the relaxation keeps the starting symmetry unless such an order lowers it. All this is at 0 K, for perfectly ordered crystals, without zero-point energy, spin–orbit coupling, a Hubbard U or long-range dispersion forces. VASP gives the energies, forces and stresses, and our own optimiser moves the atoms and the cell, with the stress corrected for the finite cutoff.", "caveats": ["Holding 4f in the core can leave false steps in formation energy against La and Lu, which keep it in the valence. We haven't measured them in PBE. A frozen 4f shell overstates the lanthanides' contraction. In our r²SCAN tests against measured cells, insulators' volumes were typically 2% too large with Pr or Nd and 1 to 2% too small with Dy to Tm, against 0.5% too large with Y, La or Lu.", "Spin–orbit coupling, which is left out, may narrow this gap. In our tests on 257 tellurides, pooled over methods from PBE and r²SCAN to hybrids and G₀W₀, it took 0.2 eV off the gap in the median, and up to 0.6.", "Our PAW files hold the 4f electrons of Dy in the core, as those of a trivalent ion, so its 4f moments and levels are left out unless a method treats that shell by name."]}, "notes": ["Dy is calculated as trivalent, with its 4f electrons held in the core, so their moment and levels are left out.", "Holding 4f in the core can leave false steps in formation energy against La and Lu, which keep it in the valence. We haven't measured them in PBE. A frozen 4f shell overstates the lanthanides' contraction. In our r²SCAN tests against measured cells, insulators' volumes were typically 2% too large with Pr or Nd and 1 to 2% too small with Dy to Tm, against 0.5% too large with Y, La or Lu."], "structure": {"cell": {"a": 4.435, "b": 17.349, "c": 11.73}, "sites": [["Cs", "4c", 0, 0.252, 0.25], ["Dy", "4a", 0, 0, 0], ["Zn", "4c", 0, 0.5353, 0.25], ["Te", "4c", 0, 0.9397, 0.25], ["Te", "8f", 0, 0.3819, 0.559]], "relaxed_in": "PBE", "starting_structure": "a measured one from the Crystallography Open Database", "before_relaxation": {"space_group": "Cmcm", "cell": {"a": 4.384, "b": 16.709, "c": 11.619}, "sites": [["Cs", "4c", 0, 0.2558, 0.25], ["Dy", "4a", 0, 0, 0], ["Zn", "4c", 0, 0.5395, 0.25], ["Te", "4c", 0, 0.9411, 0.25], ["Te", "8f", 0, 0.3773, 0.5566]]}}, "values": {"volume_Å3_per_atom": 37.6, "density_g_per_cm3": 5.47, "formation_energy_eV_per_atom": -1.107, "band_gap_eV": 1.38, "least_direct_gap_eV": 1.38, "magnetic_order_without_4f_moments": "none"}, "measured": ["Measured at 153 K: a = 4.384 Å, b = 16.709 Å and c = 11.619 Å (Yao et al., Inorganic Chemistry, 2004; COD 4312033). The relaxed volume is 6.0% larger. In the measured cell, the relaxed fractional coordinates put every atom within 0.09 Å of its measured place."], "notes_on_the_results": {"notes": ["Relaxed CsDyZnTe₃: space group Cmcm, 12 atoms in the primitive cell, 37.60 Å³ per atom, 5.47 g/cm³", "Neighbours: Cs has 8 Te (4 at 3.92, 2 at 3.94 and 2 at 4.27 Å). Dy has 6 Te (4 at 3.10 and 2 at 3.11 Å) [DyTe₆ octahedron]. Zn has 4 Te (2 at 2.66 and 2 at 2.77 Å) [ZnTe₄ tetrahedron, angles 106 to 115°]. Te1 has 2 Zn at 2.77 Å (106° apart), 2 Dy at 3.11 Å and 2 Cs at 3.94 Å. Te2 has 1 Zn at 2.66 Å, 2 Dy at 3.10 Å and 3 Cs (2 at 3.92 and 1 at 4.27 Å). The shortest Dy–Zn distance is 3.73 Å.", "Formation energy: −1.107 eV per atom, from bcc Cs (space group Im-3m), hcp Dy (space group P6_3/mmc), hcp Zn (space group P6_3/mmc) and trigonal Te (space group P3_121).", "Magnetism: no moments survive from a start with parallel spins. Dy's 4f moment is left out, since its 4f electrons are held in the core.", "Band gap (PBE): 1.38 eV, direct, at Γ. Spin–orbit coupling, which is left out, may narrow this gap. In our tests on 257 tellurides, pooled over methods from PBE and r²SCAN to hybrids and G₀W₀, it took 0.2 eV off the gap in the median, and up to 0.6."]}, "run_times": {"this_calculation": ["VASP, PBE single point (12 atoms, 16 k-points, spin-polarised, light settings): 62 s on 16 vCPUs (AMD EPYC).", "The learned potential PET-OMat, finite-difference Hessian to precondition DFT's relaxation, 2 runs (12 atoms): 10 s each on 4 vCPUs (AMD EPYC).", "VASP, PBE relaxation, 2 runs (12 atoms): 2.2 min (16 k-points, 6 steps) and 7.5 min (81 k-points, 3 steps) on 16 vCPUs.", "VASP, PBE single point with band energies (12 atoms, 24 k-points, bands at 52 k-points): 1.8 min on 16 vCPUs (AMD EPYC).", "Together these used 3.4 vCPU-hours."]}}